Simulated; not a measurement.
{"formula": "La4SbTe3", "space_group": "Cmmm", "property": "plasma frequency and Fermi velocity", "method": {"name": "r²SCAN+rVV10", "program": "The DFT code and BoltzTraP2 26.3.1", "known_error": "In our tests on 28 metals, its plasma frequencies missed the measured ones by 13% in the median and were mostly too high, most of all in the magnets Fe and FeSn, at 1.7 and 2.6 times the measured."}, "notes": ["BoltzTraP2 interpolated the bands from 6465 irreducible k-points. The sums over the Fermi surface are at 300 K, without spin–orbit coupling. The plasma frequency is Drude's, unscreened. All electrons are taken to have one mean free path λ, which isn't calculated. Correlations that make electrons heavier are left out."], "structure": {"cell": {"a": 9.162, "b": 12.958, "c": 4.582}, "sites": [["La", "4g", 0.2555, 0, 0], ["La", "4j", 0, 0.253, 0.5], ["Sb", "2c", 0.5, 0, 0.5], ["Te", "2d", 0, 0, 0.5], ["Te", "4e", 0.25, 0.25, 0]], "relaxed_in": "r²SCAN+rVV10", "starting_structure": "a calculated one from the Alexandria database"}, "values": {"plasma_frequency_eV": 4.15, "rms_fermi_velocity_1e5_m_per_s": 6.36, "resistivity_times_mean_free_path_1e-16_ohm_m2": 18.9, "lowest_plasma_frequency_eV": 4.09, "highest_plasma_frequency_eV": 4.21, "resistivity_times_mean_free_path_along_best_axis_1e-16_ohm_m2": 18.6, "resistivity_times_mean_free_path_along_worst_axis_1e-16_ohm_m2": 19.1}, "ground_state": {"method": "r²SCAN+rVV10", "program": "dft", "energy_above_hull_meV_per_atom": 0, "magnetic_order": "none"}, "notes_on_the_results": {"notes": ["The plasma frequency is 4.21 eV along c, 4.16 along b and 4.09 along a, with a root mean square of 4.15. On their own k-mesh, these sums have 0.56 states per eV and atom at the Fermi level.", "The resistivity times λ is 18.6 × 10⁻¹⁶ Ω m² along c, 19.0 along b and 19.1 along a, with a harmonic mean of 18.9."]}, "run_times": {"this_property": ["r²SCAN+rVV10 single point with band energies, 15 runs (8 atoms, 180 k-points): from 6 s (bands at 54 k-points) to 57 s (bands at 1,616 k-points) on 16 vCPUs, summing to 7.5 min.", "BoltzTraP2, band interpolation and Boltzmann transport, 5 runs (8 atoms): from 4 s (4 bands, 54 irreducible k-points) to 30 s (5 bands, 2,289 irreducible k-points) on 4 vCPUs (AMD EPYC), summing to 49 s.", "BoltzTraP2, band interpolation and Boltzmann transport (8 atoms, 5 bands, 6,465 irreducible k-points): 2.4 min on 32 vCPUs (AMD EPYC).", "Together these used 3.3 vCPU-hours."]}}